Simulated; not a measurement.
{"material": "amorphous SiO₂/largely crystalline HfO₂ with an oxide layer of 50% Ca and 50% Sc", "family": "dipole layers between amorphous silica and largely crystalline hafnia", "design": {"dopant": "Sc", "codopant": "Ca", "share": 50}, "added_cations_1e14_per_cm2": {"Ca": 3.63, "Sc": 3.63}, "method": "Learned potentials made this structure. NEP89 quenched the two films, and PET-MAD relaxed them, and then, with every mass set to 25 u, melted the middle of the stack at 5000 K, held it at 3200 K for 4.5 ps, cooled it to 1400 K in 9 ps and then to 100 K, and relaxed it. r²SCAN at 500 eV (PAW, Γ point, dipole correction) then relaxed it for up to 12 steps, towards 0.12 eV/Å. Atoms tagged 0 stayed where the potentials put them, and those tagged 2 moved as one body. The undoped stacks' and crystalline oxides' values were calculated beforehand in the DFT code, with the same PAW files. A threshold shift is the vacuum step of a blank, which is the same stack with a layer of HfO₂, less this stack's.", "check_against_measurements": "This method missed its check: for six elements, differences between mean shifts were 0.32 V off, where 0.25 was allowed and predicting no change gives 0.44. That supports a large change's direction, and not its size. The other quantities are unchecked. No measured shift was compared for Ca. Measured with Sc alone, in other stacks: −0.05 V for a whole film of its oxide, with fixed charge taken out (Adachi et al., ECS Transactions 11(4), 157, 2007).", "limits": "There is no silicon channel, gate metal or fixed charge, and the layer was put at the interface by hand. The potentials have no explicit long-range electrostatics. PET-MAD's energies favour large dipoles more than r²SCAN's do, so it probably exaggerates differences between layers. The slab's free faces can set its gap. The melt's height is fixed by an assumed volume for each oxide, which the added thickness mostly repeats.", "note": "This is one small glass. Its step scatters from glass to glass by 0.6 to 1.2 V, depending on the layer, so only the mean of many is a prediction. A state's shares are as the DFT code divides it among the atoms, and another division would give other shares.", "zero_of_the_shifts": "The blank only adds HfO₂ to HfO₂, which should shift nothing, yet its vacuum step lies 0.26 ± 0.05 V from that of the stack with no layer, for an unknown cause. So the zero of these shifts is unsure by about that much, and those from the blank were mostly more negative than the measured ones.", "threshold_shift_of_all_cells_V": {"mean": -0.496, "standard_error": 0.076, "cells": 128, "mean_from_the_stack_with_no_layer": -0.231}, "r2SCAN": {"vacuum_step_hafnia_less_silica_eV": 0.03, "slab_gap_eV": 4.083, "highest_filled_state_shares": {"O": 0.94, "Si": 0.0, "Hf": 0.04, "Ca": 0.0, "Sc": 0.01}, "lowest_empty_state_shares": {"O": 0.7, "Si": 0.23, "Hf": 0.0, "Ca": 0.05, "Sc": 0.01}, "threshold_shift_V": -1.201, "largest_force_left_eV_per_angstrom": 0.107, "dopants": {"Ca": {"effective_coordination_number": 4.86, "oxygen_bond_angstrom": 2.302, "share_of_its_oxygens_on_Si": 0.63, "share_of_its_oxygens_on_Hf": 0.37}, "Sc": {"effective_coordination_number": 5.0, "oxygen_bond_angstrom": 2.084, "share_of_its_oxygens_on_Si": 0.28, "share_of_its_oxygens_on_Hf": 0.72}}, "Si_O_Si_bridges": 45, "oxygens_on_one_Si": 7, "O_O_bonds": 0}, "structure_from_the_learned_potentials": {"cell_angstrom": [10.5, 10.5, 29.0], "elements": "O O O O O Si Si O O O O O O O Si O O Si O O O Si Si Si Si O O Si O O O Si O Si O O O O O O O Si O O O Si O Si O O Si Si O O Si O Si O O Si Si O O O Si O Si O O Si O Si Hf Hf Hf Hf Hf O O O O Hf O O Hf O Hf Hf Hf O O O O Hf O Hf O O O O O O O O O O O O O O O Hf Hf O Hf O Hf O O O Hf O Hf O O O O Hf O Hf O Hf Hf Hf O O O O O O O O O Hf Ca O O O O Sc O Sc Ca O Sc Ca Ca O O O Sc O", "tags": "111011110011111000011110100010110000011011011000010000010010110001100001212121212122212122111222111222212211211212212212111122111111212212212211111111111111111111", "positions_angstrom": [[2.692, 9.989, 10.655], [7.118, 1.2, 14.093], [2.019, 4.321, 10.275], [6.349, 4.383, 5.963], [6.811, 9.034, 9.5], [3.312, 7.127, 12.009], [2.004, 4.333, 11.944], [4.9, 7.082, 11.598], [3.03, 7.819, 6.316], [0.044, 4.913, 8.694], [0.081, 0.536, 9.823], [8.236, 3.296, 12.356], [7.548, 7.714, 11.562], [5.494, 3.448, 12.668], [6.041, 0.187, 13.444], [4.617, 9.996, 6.484], [5.6, 1.878, 5.97], [1.66, 4.864, 8.75], [2.139, 3.711, 7.718], [2.472, 7.433, 10.611], [6.885, 5.269, 11.677], [6.779, 3.681, 11.727], [2.446, 8.765, 9.676], [7.954, 4.515, 6.228], [6.403, 6.672, 11.125], [3.749, 8.804, 8.664], [10.024, 2.492, 7.649], [2.183, 3.877, 6.097], [6.476, 2.982, 10.26], [4.959, 3.397, 8.043], [10.24, 1.733, 12.021], [9.763, 3.067, 12.89], [3.728, 3.622, 5.667], [8.817, 10.15, 6.364], [9.662, 0.844, 5.632], [1.021, 2.878, 5.502], [1.15, 9.013, 8.662], [4.197, 2.477, 14.78], [6.367, 6.488, 9.498], [2.187, 6.271, 8.155], [0.459, 4.171, 12.482], [4.3, 2.499, 13.194], [5.723, 0.973, 8.442], [9.327, 8.785, 10.261], [2.842, 2.986, 12.451], [6.803, 7.678, 8.514], [1.872, 5.429, 5.688], [10.202, 9.527, 9.146], [5.679, 7.827, 7.346], [4.744, 0.986, 12.675], [5.149, 3.364, 6.415], [10.038, 2.383, 6.021], [9.385, 9.998, 7.865], [8.171, 4.303, 7.843], [5.798, 0.552, 6.86], [4.075, 1.915, 10.099], [9.48, 3.697, 8.591], [8.848, 3.365, 5.481], [8.149, 0.431, 10.773], [4.233, 8.568, 7.15], [7.78, 9.235, 10.907], [9.234, 2.861, 9.953], [7.244, 10.468, 6.48], [8.555, 5.945, 5.711], [9.135, 7.288, 6.43], [2.755, 5.637, 12.459], [5.314, 2.399, 9.254], [8.223, 7.359, 7.789], [0.26, 7.228, 6.608], [1.817, 6.752, 6.644], [8.934, 8.699, 5.629], [9.428, 1.376, 10.629], [0.923, 1.347, 23.082], [4.985, 4.74, 19.377], [3.518, 3.098, 21.998], [0.326, 8.16, 19.502], [8.766, 6.597, 21.974], [3.715, 3.037, 19.866], [2.401, 4.846, 21.702], [9.046, 6.492, 19.822], [7.646, 4.848, 21.69], [2.456, 3.005, 18.216], [4.888, 3.102, 23.471], [7.33, 10.092, 23.508], [6.182, 1.346, 23.094], [8.945, 10.32, 19.84], [3.518, 6.599, 21.995], [9.838, 8.462, 15.932], [8.764, 10.097, 21.973], [2.075, 3.095, 23.519], [3.703, 4.678, 17.847], [1.042, 3.036, 19.699], [3.445, 7.04, 16.076], [6.183, 4.847, 23.091], [10.133, 3.097, 23.449], [0.927, 4.845, 23.084], [1.376, 9.477, 16.222], [0.974, 10.094, 19.418], [5.392, 10.081, 14.814], [4.928, 1.354, 21.512], [4.928, 8.348, 21.511], [7.332, 6.597, 23.505], [2.073, 6.598, 23.511], [4.32, 9.347, 17.517], [7.647, 8.347, 21.687], [10.175, 1.351, 21.493], [1.133, 6.258, 19.462], [8.966, 3.09, 19.847], [10.176, 8.351, 21.494], [8.552, 10.024, 16.098], [8.515, 6.854, 16.069], [6.184, 8.345, 23.089], [5.14, 1.224, 19.355], [7.331, 3.098, 23.507], [0.927, 8.348, 23.082], [4.214, 6.633, 19.703], [3.516, 10.1, 21.994], [4.887, 10.1, 23.466], [3.919, 1.542, 17.631], [2.072, 10.098, 23.515], [2.405, 10.121, 17.836], [6.192, 2.994, 19.513], [4.925, 8.577, 19.288], [9.45, 8.337, 18.064], [10.134, 6.598, 23.449], [4.887, 6.599, 23.471], [1.314, 1.408, 17.752], [2.354, 6.321, 17.591], [9.056, 4.707, 17.77], [10.389, 4.685, 19.357], [3.672, 10.201, 19.843], [7.652, 3.128, 18.13], [8.764, 3.098, 21.974], [10.342, 1.322, 19.304], [2.4, 1.35, 21.699], [10.175, 4.846, 21.496], [6.249, 10.029, 19.714], [2.402, 8.351, 21.701], [4.926, 4.852, 21.511], [2.162, 8.174, 18.492], [10.131, 10.103, 23.448], [7.646, 1.347, 21.696], [6.6, 5.183, 18.277], [8.044, 6.61, 18.008], [5.364, 8.155, 15.952], [0.822, 6.812, 16.359], [7.13, 2.852, 16.183], [9.759, 2.897, 14.485], [6.552, 9.802, 12.154], [1.997, 8.008, 14.898], [6.609, 8.052, 18.065], [8.525, 1.515, 15.543], [2.027, 1.522, 10.692], [0.133, 8.133, 14.214], [7.796, 10.008, 18.261], [10.107, 5.003, 15.794], [4.913, 10.283, 10.53], [6.505, 1.076, 17.786], [3.113, 8.111, 13.225], [1.181, 4.463, 17.519], [5.436, 1.491, 16.014], [9.072, 1.644, 17.693]]}, "structure_after_r2SCAN": {"cell_angstrom": [10.5, 10.5, 29.0], "elements": "O O O O O Si Si O O O O O O O Si O O Si O O O Si Si Si Si O O Si O O O Si O Si O O O O O O O Si O O O Si O Si O O Si Si O O Si O Si O O Si Si O O O Si O Si O O Si O Si Hf Hf Hf Hf Hf O O O O Hf O O Hf O Hf Hf Hf O O O O Hf O Hf O O O O O O O O O O O O O O O Hf Hf O Hf O Hf O O O Hf O Hf O O O O Hf O Hf O Hf Hf Hf O O O O O O O O O Hf Ca O O O O Sc O Sc Ca O Sc Ca Ca O O O Sc O", "tags": "111011110011111000011110100010110000011011011000010000010010110001100001212121212122212122111222111222212211211212212212111122111111212212212211111111111111111111", "positions_angstrom": [[2.684, 9.966, 10.659], [7.412, 1.069, 13.563], [2.034, 4.377, 10.265], [6.349, 4.383, 5.963], [6.822, 9.044, 9.429], [3.342, 7.106, 12.004], [1.99, 4.358, 11.921], [4.918, 6.912, 11.631], [3.03, 7.819, 6.316], [0.044, 4.913, 8.694], [0.084, 0.532, 9.802], [8.264, 3.29, 12.295], [7.554, 7.676, 11.49], [5.514, 3.535, 12.69], [6.125, 0.218, 13.21], [4.617, 9.996, 6.484], [5.6, 1.878, 5.97], [1.66, 4.864, 8.75], [2.139, 3.711, 7.718], [2.525, 7.414, 10.595], [6.98, 5.218, 11.552], [6.793, 3.652, 11.713], [2.44, 8.751, 9.676], [7.954, 4.515, 6.228], [6.42, 6.616, 11.09], [3.749, 8.804, 8.664], [10.024, 2.492, 7.649], [2.183, 3.877, 6.097], [6.417, 2.905, 10.287], [4.959, 3.397, 8.043], [10.25, 1.693, 11.976], [9.764, 3.014, 12.84], [3.728, 3.622, 5.667], [8.817, 10.15, 6.364], [9.662, 0.844, 5.632], [1.021, 2.878, 5.502], [1.15, 9.013, 8.662], [4.059, 2.405, 14.643], [6.321, 6.488, 9.464], [2.187, 6.271, 8.155], [0.454, 4.129, 12.444], [4.315, 2.528, 13.097], [5.723, 0.973, 8.442], [9.323, 8.766, 10.238], [2.879, 3.033, 12.351], [6.803, 7.678, 8.514], [1.872, 5.429, 5.688], [10.202, 9.527, 9.146], [5.679, 7.827, 7.346], [4.836, 1.074, 12.486], [5.149, 3.364, 6.415], [10.038, 2.383, 6.021], [9.385, 9.998, 7.865], [8.171, 4.303, 7.843], [5.798, 0.552, 6.86], [3.973, 1.895, 10.0], [9.48, 3.697, 8.591], [8.848, 3.365, 5.481], [8.147, 0.401, 10.734], [4.233, 8.568, 7.15], [7.757, 9.212, 10.847], [9.214, 2.843, 9.932], [7.244, 10.468, 6.48], [8.555, 5.945, 5.711], [9.135, 7.288, 6.43], [2.662, 5.683, 12.498], [5.263, 2.386, 9.25], [8.223, 7.359, 7.789], [0.26, 7.228, 6.608], [1.817, 6.752, 6.644], [8.934, 8.699, 5.629], [9.412, 1.354, 10.599], [0.614, 1.201, 22.727], [4.716, 4.588, 19.03], [3.209, 2.951, 21.642], [0.066, 8.054, 19.172], [8.457, 6.451, 21.618], [3.43, 2.907, 19.533], [2.092, 4.7, 21.346], [8.726, 6.338, 19.465], [7.337, 4.702, 21.334], [2.166, 2.886, 17.905], [4.58, 2.955, 23.115], [7.022, 9.945, 23.152], [5.874, 1.199, 22.738], [8.664, 10.173, 19.477], [3.21, 6.453, 21.639], [9.604, 8.334, 15.599], [8.455, 9.951, 21.618], [1.766, 2.949, 23.163], [3.446, 4.509, 17.497], [0.75, 2.914, 19.37], [3.234, 6.924, 15.84], [5.874, 4.701, 22.735], [9.824, 2.951, 23.094], [0.618, 4.698, 22.729], [1.12, 9.365, 15.921], [0.7, 9.978, 19.078], [5.467, 10.175, 14.593], [4.619, 1.207, 21.156], [4.619, 8.201, 21.155], [7.023, 6.451, 23.15], [1.765, 6.451, 23.155], [4.088, 9.311, 17.102], [7.338, 8.2, 21.331], [9.866, 1.204, 21.137], [0.847, 6.155, 19.145], [8.672, 2.966, 19.498], [9.867, 8.205, 21.139], [8.322, 9.884, 15.819], [8.3, 6.726, 15.716], [5.876, 8.198, 22.734], [4.886, 1.074, 19.081], [7.022, 2.952, 23.152], [0.618, 8.202, 22.726], [3.908, 6.479, 19.296], [3.207, 9.954, 21.638], [4.578, 9.954, 23.11], [3.658, 1.41, 17.372], [1.764, 9.952, 23.159], [2.151, 10.033, 17.528], [5.91, 2.868, 19.188], [4.591, 8.428, 18.886], [9.193, 8.172, 17.723], [9.825, 6.452, 23.093], [4.578, 6.453, 23.115], [1.052, 1.29, 17.413], [2.137, 6.191, 17.327], [8.781, 4.584, 17.416], [10.099, 4.571, 19.026], [3.385, 10.063, 19.479], [7.375, 3.005, 17.8], [8.455, 2.952, 21.619], [10.062, 1.198, 18.965], [2.091, 1.203, 21.344], [9.866, 4.699, 21.141], [5.943, 9.821, 19.383], [2.093, 8.205, 21.345], [4.617, 4.706, 21.156], [1.962, 8.072, 18.19], [9.822, 9.957, 23.092], [7.338, 1.2, 21.34], [6.327, 5.026, 17.917], [7.763, 6.461, 17.641], [5.08, 8.102, 15.513], [0.621, 6.721, 16.05], [6.866, 2.611, 15.848], [9.734, 2.821, 14.418], [6.448, 9.708, 11.956], [1.779, 7.892, 14.668], [6.304, 7.891, 17.682], [8.398, 1.378, 15.306], [1.99, 1.473, 10.79], [-0.042, 8.045, 13.883], [7.496, 9.788, 17.944], [9.904, 4.919, 15.518], [4.882, 10.285, 10.406], [6.303, 0.952, 17.576], [3.204, 8.141, 13.19], [0.913, 4.371, 17.226], [5.156, 1.303, 15.903], [8.86, 1.579, 17.355]]}, "run_times": ["melt and quench of 2 cells with the learned potential PET-MAD, 64 runs (162 atoms): 2,606 to 8,072 s each on 4 vCPUs (AMD EPYC, Intel Xeon).", "r²SCAN relaxation, 128 runs (162 atoms): 84 to 991 s each on 16 vCPUs (AMD EPYC, Intel Xeon).", "HSE06 single point, 4 runs (162 atoms): 425 to 813 s each on 16 vCPUs (AMD EPYC, Intel Xeon)."]}